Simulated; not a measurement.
{"formula": "La2CuO4", "space_group": "I4/mmm", "property": "Raman spectrum", "method": {"name": "harmonic modes at Γ, from force constants by displacements in r²SCAN", "program": "The DFT code, with our own scripts for the modes and their symmetries", "known_error": "In our tests on 11 magnets with a gap, ten of them with a U, half of 62 measured Raman lines were met within 1.2%, and nine in ten within 3.8%."}, "notes": ["The magnetic order has less symmetry than the atoms, and the modes are averaged over its domains, so any splitting that it causes is left out.", "Scattering by magnons is left out.", "Wavevectors q are in the reciprocal axes of the conventional cell.", "The remaining notes are on the crystal's structure and ground state.", "A measured crystal that otherwise matches it is reported with a distortion to a lower symmetry, which the calculated one lacks.", "r²SCAN can choose the wrong magnetic order, or give one to a crystal that really has none."], "caution": "Some of these results are doubtful; see the notes after them.", "values": {"lines_allowed_by_symmetry": 4, "strongest_line_cm-1": null, "strongest_line_percent_of_area": null, "strongest_line_efficiency_1e-9_per_cm_per_sr": null, "total_efficiency_1e-9_per_cm_per_sr": null, "lines": [{"frequency_cm-1": 70, "symmetry": "Eg", "kinetic_energy_and_motion": "La 93%"}, {"frequency_cm-1": 220, "symmetry": "Eg", "kinetic_energy_and_motion": "O 93%"}, {"frequency_cm-1": 229, "symmetry": "A1g", "kinetic_energy_and_motion": "La 99%"}, {"frequency_cm-1": 416, "symmetry": "A1g", "kinetic_energy_and_motion": "O 99%"}], "optical_modes_by_where_symmetry_allows_them": {"Raman": "2A1g + 2Eg", "infrared": "3A2u + 4Eu", "neither Raman nor infrared": "B2u"}}, "structure": {"cell": {"a": 3.783, "c": 13.182}, "sites": [["La", "4e", 0, 0, 0.3613], ["Cu", "2a", 0, 0, 0], ["O", "4c", 0, 0.5, 0], ["O", "4e", 0, 0, 0.1847]], "relaxed_in": "r²SCAN", "starting_structure": "a calculated one from the Materials Project"}, "ground_state": {"method": "r²SCAN", "program": "dft", "energy_above_hull_meV_per_atom": 29, "magnetic_order": "antiferromagnetic"}, "notes_on_the_results": {"notes": ["The lines' areas aren't calculated. The DFT code gives a magnet's only in a GGA, and in PBEsol without a U this one has no gap, or almost none.", "Its harmonic spectrum, by frozen waves, has a mode of 97i cm⁻¹ at q = (1/2, 1/2, 0), so the crystal may distort at 0 K, and all of this is for the undistorted structure.", "The remaining notes are on the crystal's structure and ground state.", "The crystal lies 29 meV per atom above another structure of this formula, one from the Materials Project in space group I4/mmm too but with its atoms arranged differently.", "Without a U, the gap in r²SCAN of a compound with moments on an open d shell can be several times too narrow."]}, "run_times": {"this_property": ["r²SCAN finite-difference Γ-point phonons with their ground state (14 atoms, 120 k-points, spin-polarised): 9.3 min on 16 vCPUs (AMD EPYC).", "PBEsol single point (14 atoms, 75 k-points, spin-polarised): 18 s on 4 vCPUs (AMD EPYC).", "Together these used 2.5 vCPU-hours."]}}